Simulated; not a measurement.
{"formula": "Mn2CoAl", "space_group": "F-43m", "property": "magnetic ground state among collinear orders", "method": {"name": "r²SCAN", "program": "dft", "known_error": "On metals of V to Ni other than oxides and halides in our tests, it told rightly whether a magnet has a net moment or is an antiferromagnet in 82 of 96, made strong magnets' net moments 14% too large on average, and gave moments to 13 of 22 that have no magnetic order."}, "notes": ["The moments are spins alone, and a site's is that within a sphere whose radius is about 0.4 of its atom's shortest bond.", "A label such as Mn1 counts that element's sites, in the structure's order.", "The polarisation is averaged over about 0.1 eV.", "Moments that are too large can reverse the polarisation's sign, as they do in iron.", "A real form can lie above another if it is made at high pressure or temperature. DFT can also misrank two forms, as r²SCAN puts rutile above anatase, and hcp Co above bcc.", "r²SCAN puts the magnetic metals Cr, Fe and Co too low in energy beside many of their compounds, so one that has been made can seem unstable, most of all where that element is among its competing phases.", "In our tests r²SCAN made most magnetic metals' net moments too large, a few by over half. A weak moment can be several times too large, and even a large one may not be real.", "r²SCAN's large moments on Mn made several metals' volumes over 5% too large in our tests."], "caution": "Some of these results are doubtful; see the notes after them.", "structure": {"cell": {"a": 5.837}, "sites": [["Mn", "4a", 0, 0, 0], ["Mn", "4c", 0.25, 0.25, 0.25], ["Co", "4b", 0.5, 0.5, 0.5], ["Al", "4d", 0.75, 0.75, 0.75]], "relaxed_in": "r²SCAN", "starting_structure": "a calculated one from the Materials Project"}, "values": {"magnetic_order": "ferrimagnetic", "kind_of_order_is_decided_in_this_method": true, "net_moment_μB_per_formula_unit": 1.98, "magnetisation_T": 0.46, "site_moments_μB": {"Mn1": -2.79, "Mn2": 3.37, "Co": 1.47}, "spin_polarisation_at_fermi_level_percent": 71, "list_of_orders": [{"order": "the ground state's order (spins opposed in all of the Mn1–Mn2 pairs at 2.56 Å)", "energy_meV_per_magnetic_atom": -104}, {"order": "spins opposed in 3/4 of the Mn1–Mn2 pairs at 2.56 Å", "energy_meV_per_magnetic_atom": -22}, {"order": "parallel spins", "energy_meV_per_magnetic_atom": 0}, {"order": "spins opposed in half of the Mn1–Mn2 pairs at 2.56 Å", "energy_meV_per_magnetic_atom": 51}]}, "measured": ["The measured net moment is 1.93 μB per formula unit, on a polycrystal (quoted by Kumar and Gupta, arXiv:2504.17742, 2025).", "A measured moment includes the orbital part, which a calculation without spin–orbit coupling leaves out.", "Measured: saturation moment per atom 0.5 μB (polycrystal, 5 K, SQUID magnetometry).", "Measured: saturation moment per atom 0.4825 μB (polycrystal, spontaneous magnetisation from isotherms at 2 K up to 10 T).", "Measured: saturation moment per atom 0.487 μB (inverse Heusler, arc-melted).", "Measured: saturation moment per atom 0.5 μB (inverse Heusler)."], "ground_state": {"method": "r²SCAN", "program": "dft", "energy_above_hull_meV_per_atom": 29}, "notes_on_the_results": {"notes": ["By their coarse meshes of k-points, the list's energies can be several meV off.", "The crystal lies 29 meV per atom above another structure of this formula, one from our own calculations in space group Fm-3m.", "Spins are opposed in all of the Mn1–Mn2 pairs at 2.53 Å and in all of the Co–Mn1 pairs at 2.92 Å.", "This is the lowest state found from nine collinear starts. The list's distances and energies, per Mn or Co atom, are from rougher runs with fewer k-points, on the structure relaxed from parallel spins. With the two compared states relaxed and with the full k-points, this state lies 109 meV per Mn or Co atom below parallel spins. The list leaves out further states, from +94 up.", "It isn't a half-metal: the minority spin has a gap of 0.37 eV, but the Fermi level lies 0.06 eV above it."]}}